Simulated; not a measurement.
{"formula": "Rb2Ag3Cl8", "space_group": "P4/mmm", "property": "relaxed structure and formation energy", "method": {"name": "r²SCAN+rVV10", "program": "dft", "known_error": "On layered crystals in our tests, it missed measured formation enthalpies by 0.08 eV per atom and volumes by 1.9% on average. Its competing phases and elements may have used any of our builds. Put on one zero, their energies agreed within 0.13 meV per atom in nine of ten, but about one magnetic run in fifty ended in another state."}, "notes": ["The hull is built from a list of measured and predicted phases of these elements, in the same method. Most of those were relaxed by a learned potential and then loosely by DFT, which in a few left the potential's cell as it was.", "In our tests the cohesive energies of 22 transition metals missed by 0.4 eV per atom on average, and a compound carries its elements' errors in proportion.", "The states at the Fermi level are averaged over about 0.1 eV.", "A label such as Ag1 counts that element's sites, in the structure's order.", "The formation energy is relative to bcc Rb, fcc Ag and Cl₂ molecules.", "Our list of phases has no other structure of this formula, so none was compared."], "caution": "Some of these results are doubtful; see the notes after them.", "structure": {"cell": {"a": 4.953, "c": 13.661}, "sites": [["Rb", "2g", 0, 0, 0.1925], ["Ag", "1c", 0.5, 0.5, 0], ["Ag", "2h", 0.5, 0.5, 0.3807], ["Cl", "2f", 0, 0.5, 0], ["Cl", "2h", 0.5, 0.5, 0.1786], ["Cl", "4i", 0, 0.5, 0.3692]], "relaxed_in": "r²SCAN+rVV10", "before_relaxation": {"source": "a calculated one from the Alexandria database", "space_group": "P4/mmm", "cell": {"a": 5.057, "c": 14.964}, "sites": [["Rb", "2g", 0, 0, 0.188], ["Ag", "1c", 0.5, 0.5, 0], ["Ag", "2h", 0.5, 0.5, 0.3496], ["Cl", "2f", 0, 0.5, 0], ["Cl", "2h", 0.5, 0.5, 0.165], ["Cl", "4i", 0, 0.5, 0.3485]]}}, "values": {"formation_energy_eV_per_atom": -1.134, "energy_above_hull_meV_per_atom": 49, "cohesive_energy_eV_per_atom": 2.8, "band_gap_eV": 0.0, "states_at_fermi_level_per_eV_per_atom": 0.21, "unenhanced_sommerfeld_coefficient_mJ_per_K2_per_mol_of_atoms": 0.5, "density_g_per_cm3": 3.86, "volume_Å3_per_atom": 25.78, "magnetic_order": "none", "dimensions_of_bonding": 2, "is_polar": false, "nearest_neighbours_Å": {"Ag–Cl": 2.44, "Rb–Cl": 3.46}, "neighbours": {"Rb": "12 Cl (4 at 3.46, 4 at 3.51 and 4 at 3.61 Å) [RbCl₁₂ cuboctahedron]", "Ag1": "6 Cl (2 at 2.44 and 4 at 2.48 Å) [AgCl₆ octahedron]", "Ag2": "5 Cl (4 at 2.48 and 1 at 2.76 Å) [AgCl₅ square pyramid]", "Cl1": "2 Ag at 2.48 Å (180° apart) and 4 Rb at 3.61 Å", "Cl2": "2 Ag at 2.44 and 2.76 Å (180° apart) and 4 Rb at 3.51 Å", "Cl3": "2 Ag at 2.48 Å (173° apart) and 2 Rb at 3.46 Å"}, "shortest_distances_of_other_pairs_Å": {"Ag–Ag": 3.26}, "lowest_mixture_of_other_formulas": [{"formula": "RbAgCl3", "space_group": "Pm-3m", "share_of_atoms": 0.769, "formation_energy_eV_per_atom": -1.366, "structure_is_from": "the Materials Project"}, {"formula": "Ag3Cl5", "space_group": "C2/m", "share_of_atoms": 0.205, "formation_energy_eV_per_atom": -0.621, "structure_is_by_analogy": true}, {"formula": "Cl2", "space_group": "Cmce", "share_of_atoms": 0.026, "formation_energy_eV_per_atom": -0.207, "structure_is_from": "the Materials Project"}], "energy_above_that_mixture_meV_per_atom": 49}, "notes_on_the_results": {"notes": ["DFT reaches this structure both by itself and after a learned potential has taken the relaxation's first steps. No distortion of lower symmetry was looked for, except any that an order of spins or orbitals brings, so the crystal may be unstable against one.", "The crystal's relaxation moved far from the starting structure.", "Through its 6 Cl, Ag1 shares corners with 6 Ag (Ag–Cl–Ag 180°). Through its 5 Cl, Ag2 shares corners with 5 Ag (Ag–Cl–Ag 173 to 180°). That count leaves out Rb.", "The strongest bonds, judged by their lengths, form layers, and the shortest contact between those is Ag–Ag at 3.26 Å.", "No lower state came from starting with parallel or opposed spins.", "By the formula's charges, there are holes on its Ag or its anions, which r²SCAN+rVV10 may spread too far. So the real crystal may have moments or a gap, as most other salts with such holes do in our calculations."]}, "run_times": {"relaxation_and_ground_state": ["The learned potential PET-MAD, first guess at the structure, which DFT may not use (13 atoms): 12 s on 4 vCPUs (AMD EPYC).", "r²SCAN+rVV10 single point, 11 runs (13 atoms): from 11 s (100 k-points, light settings) to 46 s (100 k-points, spin-polarised, light settings) on 4 vCPUs (Intel Xeon), summing to 4.3 min.", "r²SCAN+rVV10 single point, 7 runs: from 8 s (26 atoms, 75 k-points, spin-polarised, light settings) to 31 s (26 atoms, 50 k-points, spin-polarised, light settings) on 16 vCPUs, summing to 2.4 min.", "r²SCAN+rVV10 relaxation, 2 runs (13 atoms): 6 s (50 k-points, 3 steps) and 18 s (128 k-points, 9 steps) on 16 vCPUs (Intel Xeon).", "r²SCAN+rVV10 relaxation (13 atoms, 36 k-points, 8 steps): 29 s on 4 vCPUs (Intel Xeon).", "r²SCAN+rVV10 single point with band energies (13 atoms, 128 k-points, bands at 85 k-points): 24 s on 16 vCPUs (Intel Xeon).", "Together these used 72 vCPU-minutes."]}}